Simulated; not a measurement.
{"formula": "C16H14MnN8", "space_group": "P2_1/c", "property": "band gap", "method": {"name": "HSE06, without phonons or spin–orbit coupling", "program": "dft", "known_error": "We have no test on such magnets, and in our tests on 44 magnetic insulators of 3d metals HSE06 missed the measured gap by 0.7 eV on average."}, "notes": ["Whether the gap is direct is judged in the zone of the magnetic cell, which is twice as large as the crystal's primitive cell and folds its bands.", "Excitations within a partly filled d shell can absorb light far below this gap.", "The remaining notes are on the crystal's structure and ground state.", "r²SCAN+rVV10 can choose the wrong magnetic order, or give one to a crystal that really has none."], "caution": "The crystal's structure or ground state is in some doubt; see the notes after the results.", "structure": {"cell": {"a": 8.342, "b": 13.992, "c": 7.32, "beta": 103.71}, "sites": [["Mn", "2a", 0, 0, 0], ["C", "4e", 0.0877, 0.2185, -0.019], ["C", "4e", 0.1674, 0.5755, 0.9361], ["C", "4e", 0.2075, 0.595, 0.2521], ["C", "4e", 0.1743, 0.1968, 0.521], ["C", "4e", 0.3128, 0.1307, 0.1303], ["C", "4e", 0.3382, 0.1986, 0.6235], ["C", "4e", 0.4074, 0.2123, 0.1775], ["C", "4e", 0.435, 0.1086, 0.6739], ["N", "4e", 0.1166, 0.5406, 0.7887], ["N", "4e", 0.1949, 0.5785, 0.405], ["N", "4e", 0.1547, 0.1329, 0.0352], ["N", "4e", 0.2313, 0.6197, 0.0907], ["H", "4e", -0.0406, 0.218, 0.9043], ["H", "4e", 0.1153, 0.1296, 0.4715], ["H", "4e", 0.3637, 0.0602, 0.1705], ["H", "4e", 0.3789, 0.0642, 0.7651], ["H", "4e", 0.5654, 0.5668, 0.9525], ["H", "4e", 0.4377, 0.623, 0.7522], ["H", "4e", 0.4665, 0.7065, 0.2411]], "relaxed_in": "r²SCAN+rVV10", "starting_structure": "a measured one from the Crystallography Open Database"}, "values": {"band_gap_eV": 3.91, "gap_type": "indirect, but nearly direct", "least_direct_gap_eV": 3.93}, "ground_state": {"method": "r²SCAN+rVV10", "program": "dft", "energy_above_hull_meV_per_atom": 220, "band_gap_eV": 2.23, "magnetic_order": "antiferromagnetic"}, "notes_on_the_results": {"notes": ["The remaining notes are on the crystal's structure and ground state.", "The crystal's relaxation moved far from the starting structure.", "Its volume ends 8% smaller and its cell's a ends 12% shorter than in the measured structure from which it began. The calculation leaves out thermal and zero-point expansion.", "The spins lie 7.3 Å or more apart and hardly couple, so they would be paramagnetic at all but the lowest temperatures."]}, "run_times": {"this_property": ["HSE06 single point with band energies (156 atoms, 4 k-points, bands at 1 k-point, spin-polarised): 2.2 min on 32 vCPUs (AMD EPYC)."]}}